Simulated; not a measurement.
{"formula": "TiBi2", "space_group": "Fddd", "property": "dilute substitutional solute", "of": {"solute": "Al"}, "method": {"name": "r²SCAN supercell, relaxed in a fixed cell and corrected for its strain", "program": "dft", "known_error": "In pure non-magnetic metals, plain r²SCAN missed 22 measured heats of solution by 0.13 eV on average and up to 0.5, 32 changes of volume by 0.6 Å³ and up to 3.8, with transition metals' the worst, and 18 bindings with a vacancy by 0.07 eV and up to 0.2, and all three heats at saturation were 0.3 to 0.7 eV too high; no compound was checked."}, "notes": ["One atom of Al took the place of one of Bi or Ti in a supercell of 48 atoms that repeats every 10.2 Å, and the atoms were relaxed in the fixed cell. Each of three unlike sites was calculated.", "An element's sites are numbered in the order in which the structure lists them.", "The values leave out spin–orbit coupling."], "structure": {"origin_choice": 2, "cell": {"a": 5.798, "b": 10.241, "c": 19.64}, "sites": [["Ti", "16g", 0.125, 0.125, 0.2513], ["Bi", "16f", 0.125, 0.292, 0.125], ["Bi", "16g", 0.125, 0.125, 0.5467]], "relaxed_in": "r²SCAN", "starting_structure": "a calculated one from the Open Quantum Materials Database"}, "values": {"replaces": "Bi", "site": ["Bi", "16f", 0.125, 0.292, 0.125], "heat_of_solution_from_its_element_eV": 0.2, "chemical_potential_of_the_replaced_atom_for_that_heat_from_its_element_eV": 0.0, "heat_of_solution_at_saturation_eV": 0.66, "change_of_volume_Å3_per_solute_atom": -9.1}, "ground_state": {"method": "r²SCAN", "program": "dft", "energy_above_hull_meV_per_atom": 2, "magnetic_order": "none"}, "notes_on_the_results": {"notes": ["Its heat of solution on Bi1 is 0.20 eV, counted from fcc Al (space group Fm-3m). That is for the growth of the host that favours the solute most, with a chemical potential, counted from the element at 0 K, of 0.00 eV for Bi, in equilibrium with elemental Bi. The heat would be 0.38 eV on Bi2 and 0.90 eV on Ti, in the growth that favours each. At saturation the heat on Bi1 is 0.66 eV, with chemical potentials, counted from the elements at 0 K, of −0.46 eV for Al and 0.00 eV for Bi, in equilibrium with elemental Bi, solid Ti₈Bi₉ from the Materials Project and solid TiAl₂ from the Materials Project. The higher the heat at saturation, the less dissolves.", "With the Al on Bi1, relaxing moves the nearest atoms: 4 Ti by 0.02 Å inwards; 3 Bi by 0.15 Å inwards. The Al ends 0.04 Å off the site, and as nearest neighbours has 4 Ti at 2.95 to 2.98 Å and 3 Bi at 3.23 Å. By the cell's stress and the host's bulk modulus, each atom of Al would shrink the crystal by 9.1 Å³, or 37% of a mean atom's volume. For the fixed cell's strain, 0.01 eV has been taken off its energy there. This state has no moments, and no run started with one on the solute.", "On Bi2 the Al would change the volume by −9.4 Å³, and has 3 Bi at 2.99 to 3.27 Å and 4 Ti at 3.00 to 3.04 Å. On Ti it would change the volume by +8.3 Å³, and has 2 Ti at 2.76 Å and 8 Bi at 3.05 to 3.21 Å.", "No site between the atoms was calculated. Each cell was relaxed again after the Al had been pushed 0.3 Å off its place, so that no symmetry could hold it. That gained no more than 0.02 eV. A lower form may still have been missed. Zero-point motion and the entropy of vibrations are left out."]}, "run_times": {"this_property": ["Choice of a supercell: 3 s on 16 vCPUs (AMD EPYC).", "r²SCAN single point, 9 runs: from 56 s (12 atoms, 576 k-points) to 2.6 min (48 atoms, 144 k-points) on 16 vCPUs (AMD EPYC), summing to 17 min.", "r²SCAN relaxation in a fixed cell, 9 runs (48 atoms, 3×3×3 k-mesh): from 49 s (4 steps) to 1.9 min (7 steps) on 16 vCPUs (AMD EPYC), summing to 12 min.", "Together these used 7.5 vCPU-hours.", "Its runs, timed or not, include those on the perfect crystal, but not any shared ones behind its elements' energies and its competing phases."]}}